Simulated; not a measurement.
{"formula": "Cs2Se2", "space_group": "Pbam", "property": "spin–orbit splittings at the band edges", "method": {"name": "r²SCAN with spin–orbit coupling", "program": "dft", "known_error": "In our tests on 11 semiconductors with no atom heavier than tellurium, r²SCAN's split-off energies were typically 5% under the measured ones (in Carrier and Wei, arXiv:cond-mat/0403409), while its gaps are usually too narrow, and its spin splittings have had only one test against measurement (Sakano et al., arXiv:1205.3005)."}, "notes": ["The bands, and so the gap, were made self-consistent with spin–orbit coupling, with no atom moved.", "The crystal has an inversion, which with time reversal keeps every level twofold, so no band's spins are split.", "Coordinates of k are in the reciprocal axes of the conventional cell.", "The remaining notes are on the crystal's structure and ground state.", "The gap in r²SCAN+rVV10 is typically 20 to 30% too narrow, by our tests."], "caution": "The crystal's structure or ground state is in some doubt; see the notes after the results.", "values": {"r²SCAN_gap_without_the_coupling_eV": 1.64, "r²SCAN_gap_with_the_coupling_eV": 1.61, "valence_top_at": "Γ", "conduction_bottom_at": "near k = (0.23, 0, 0)", "valence_spin_splitting_meV": 0, "valence_spin_splitting_coefficient_α_eV_Å": 0, "conduction_spin_splitting_meV": 0, "conduction_spin_splitting_coefficient_α_eV_Å": 0}, "structure": {"cell": {"a": 5.838, "b": 10.995, "c": 4.616}, "sites": [["Cs", "4g", 0.1679, 0.1401, 0], ["Se", "4h", 0.1262, 0.4131, 0.5]], "relaxed_in": "r²SCAN+rVV10", "starting_structure": "a calculated one from the Alexandria database"}, "ground_state": {"method": "r²SCAN+rVV10", "program": "dft", "energy_above_hull_meV_per_atom": 0, "magnetic_order": "none"}, "notes_on_the_results": {"notes": ["Without the coupling, neither edge is a threefold level that lies clear of the other bands, so no split-off energy is given.", "The remaining notes are on the crystal's structure and ground state.", "Only estimates put some other structures of this formula higher, so one may still be lower. They rest partly on stored DFT results in the DFT code's r²SCAN, shifted by a fit to the scale of the DFT code's r²SCAN+rVV10, and partly on a structure that a learned potential relaxed, and DFT didn't."]}, "run_times": {"this_property": ["r²SCAN single point, 2 runs (8 atoms): 11 s (36 k-points) and 20 s (140 k-points) on 4 vCPUs (Intel Xeon).", "r²SCAN single point with band energies, 2 runs (8 atoms, 36 k-points): 8 s (bands at 12 k-points) and 17 s (bands at 72 k-points) on 4 vCPUs (Intel Xeon).", "r²SCAN+SOC single point with band energies (8 atoms, 36 k-points, with a search for the band edges over many further k-points): 12 s on 16 vCPUs (Intel Xeon).", "Together these used 6.9 vCPU-minutes."]}}